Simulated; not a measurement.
{"formula": "KCaMoCl6", "space_group": "P-31c", "property": "relaxed structure and formation energy", "method": {"name": "r²SCAN+U+rVV10 (U = 2.7 eV on Mo)", "program": "dft", "known_error": "On oxides and halides with a U in our tests, it missed measured formation enthalpies by 0.03 eV per atom and volumes by 2% on average. Its competing phases and elements may have used any of our builds. Put on one zero, their energies agreed within 0.13 meV per atom in nine of ten, but about one magnetic run in fifty ended in another state."}, "notes": ["A learned potential took the relaxation's first steps, and DFT finished it. No distortion of lower symmetry was looked for, except any that an order of spins or orbitals brings, so the crystal may be unstable against one.", "The hull is built from a list of measured and predicted phases of these elements, in the same method. Most of those were relaxed by a learned potential and then loosely by DFT, which in a few left the potential's cell as it was.", "The energies of the metals with a U, and of O₂, F₂ and Cl₂, each have a shift that is fitted to measured formation enthalpies.", "The formation energy is relative to bcc K, fcc Ca, Mo's fitted energy and Cl₂'s fitted energy.", "Our list of phases has no other structure of this formula, so none was compared.", "r²SCAN+U+rVV10 can choose the wrong magnetic order, or give one to a crystal that really has none."], "caution": "Some of these results are doubtful; see the notes after them.", "values": {"formation_energy_eV_per_atom": -1.996, "energy_above_hull_meV_per_atom": 14, "band_gap_eV": 3.93, "gap_is_direct": true, "least_direct_gap_eV": 3.93, "density_g_per_cm3": 2.48, "volume_Å3_per_atom": 28.83, "magnetic_order": "ferromagnetic", "kind_of_order_is_decided_in_this_method": false, "net_moment_μB_per_formula_unit": 3.0, "dimensions_of_bonding": 3, "is_polar": false, "nearest_neighbours_Å": {"Mo–Cl": 2.48, "Ca–Cl": 2.73, "K–Cl": 3.07}, "neighbours": {"K": "6 Cl at 3.07 Å [KCl₆ octahedron]", "Ca": "6 Cl at 2.73 Å [CaCl₆ octahedron, angles 78 to 94°]", "Mo": "6 Cl at 2.48 Å [MoCl₆ octahedron, angles 87 to 94°]", "Cl": "1 Mo at 2.48 Å, 1 Ca at 2.73 Å and 1 K at 3.07 Å"}, "shortest_distances_of_other_pairs_Å": {"Ca–Mo": 3.92}, "lowest_mixture_of_other_formulas": [{"formula": "KCa2Cl5", "space_group": "P2_1/c", "share_of_atoms": 0.444, "formation_energy_eV_per_atom": -2.632, "structure_is_by_analogy": true}, {"formula": "MoCl3", "space_group": "C2/m", "share_of_atoms": 0.37, "formation_energy_eV_per_atom": -1.308, "structure_is_from": "the Materials Project"}, {"formula": "K3MoCl6", "space_group": "P2_1/c", "share_of_atoms": 0.185, "formation_energy_eV_per_atom": -1.921, "structure_is_from": "the Materials Project"}], "energy_above_that_mixture_meV_per_atom": 14}, "structure": {"cell": {"a": 6.783, "c": 13.025}, "sites": [["K", "2b", 0, 0, 0], ["Ca", "2c", "1/3", "2/3", 0.25], ["Mo", "2d", "2/3", "1/3", 0.25], ["Cl", "12i", 0.0277, 0.3788, 0.639]], "relaxed_in": "r²SCAN+U+rVV10 (U = 2.7 eV on Mo)", "before_relaxation": {"source": "a calculated one from the Alexandria database", "space_group": "P-31c", "cell": {"a": 6.831, "c": 13.723}, "sites": [["K", "2b", 0, 0, 0], ["Ca", "2c", "1/3", "2/3", 0.25], ["Mo", "2d", "2/3", "1/3", 0.25], ["Cl", "12i", 0.0313, 0.3813, 0.6447]]}}, "notes_on_the_results": {"notes": ["The lowest orders that were compared lie within 1 meV per magnetic atom of each other, so in this method the crystal would order only below about 10 K, if at all, unless other pairs of spins couple more strongly.", "Through its 6 Cl, Ca shares edges with 3 Mo. Through its 6 Cl, Mo shares edges with 3 Ca. That count leaves out K.", "The magnetic order is undecided, since the lowest states are too close to rank with confidence.", "The gap depends on the order: in r²SCAN+U+rVV10 and on the same k-points, another state, with opposed spins and no net moment, has a gap that is 0.07 eV wider.", "Occupations of the d shells' natural orbitals, out of 1 for each spin, with U = 2.7 eV on Mo: Mo, majority 0.99 × 3, 0.34 × 2 and minority 0.28 × 2, 0.09 × 3.", "The band gap is direct, at a point near k = (0.5, −0.22, 0.33). Both edges of the gap belong to the majority spin. The valence bands are as high at a point near k = (0.51, −0.06, 0.34), to within 0.01 eV. The conduction bands are as low at a point near k = (0.28, 0.22, 0), to within 0.01 eV. Here k is in the reciprocal axes of the conventional cell.", "The gap in r²SCAN+U+rVV10 may be too narrow, but a U on Mo or W can also open a gap in a crystal that is really a metal."]}, "run_times": {"relaxation_and_ground_state": ["The learned potential PET-MAD, first guess at the structure, which DFT may not use (18 atoms): 13 s on 4 vCPUs (AMD EPYC).", "r²SCAN+U+rVV10 single point, 3 runs (18 atoms, 32 k-points, spin-polarised): from 16 s (light settings) to 21 s on 4 vCPUs (AMD EPYC), summing to 53 s.", "r²SCAN+U+rVV10 single point, 6 runs (spin-polarised): from 9 s (36 atoms, 16 k-points, light settings) to 26 s (18 atoms, 75 k-points) on 16 vCPUs, summing to 1.7 min.", "r²SCAN+U+rVV10 relaxation (18 atoms, 32 k-points, spin-polarised, 6 steps): 22 s on 16 vCPUs (Intel Xeon).", "r²SCAN+U+rVV10 single point (18 atoms, 32 k-points, light settings): 15 s on 4 vCPUs (AMD EPYC).", "r²SCAN+U+rVV10 single point with band energies, 3 runs (18 atoms, 75 k-points, spin-polarised): from 12 s (bands at 28 k-points) to 27 s (bands at 21 k-points) on 16 vCPUs, summing to 54 s.", "Together these used 53 vCPU-minutes."]}}